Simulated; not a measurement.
{"material": "amorphous Ga₁₄Sb₆Te₄₆.₄Se₃₃.₆", "family": "chalcogenide glasses", "design": {"Ge": 0, "As": 0, "Sb": 6, "Si": 0, "Ga": 14, "chalcogens": {"Te": 58, "Se": 42}}, "nominal_atomic_percent": {"Ga": 14, "Sb": 6, "Te": 46.4, "Se": 33.6}, "method": "One small cell of this glass, which a learned potential quenched from the melt. r²SCAN-D3 in the DFT code relaxed the atoms without spin, in a cell whose volume the potential had set, and HSE06 was run on the result. A gap lies between a cell's highest filled and lowest empty levels at Γ. The gap without tail states leaves about four orbitals per hundred atoms out of each band. The formation energy is from the elements' crystals, with no correction. The quench is many orders of magnitude faster than any real melt's, and the glass has no hydrogen or pores, so a deposited film may be denser or lighter. This composition may crystallise or unmix when it is really melted. In tests r²SCAN-D3 lowered the potential's resting cells by 20 to 75 meV/atom, so the potential's structures are approximate. No glass with Sb and without Ge was compared with measurements. In such selenides this potential has given Sb four Se at 2.72 Å, where measured Ge–Ga–Sb–Se glasses have three at 2.58 Å, so this network may be its artefact.", "check_against_measurements": "None of these values has been checked against measurements.", "atoms_in_the_cell": {"Ga": 11, "Sb": 5, "Se": 27, "Te": 37}, "shows_crystalline_order": false, "formation_energy_ev_per_atom": -0.137, "r2scan_gap_ev": 0.402, "r2scan_gap_without_tail_states_ev": 0.893, "hse06_gap_ev": 0.662, "hse06_gap_without_tail_states_ev": 1.212, "relaxation": {"converged": true, "steps": 21, "energy_change_ev": -3.731, "largest_force_left_ev_per_angstrom": 0.043}, "structure_from_the_learned_potential": {"cubic_cell_side_angstrom": 13.73, "positions_angstrom": {"Ga": [[6.919, 6.174, 12.426], [1.34, 10.159, 4.931], [10.159, 5.871, 10.749], [0.856, 4.578, 4.287], [11.37, 2.922, 8.875], [5.445, 2.848, 12.456], [3.546, 5.319, 12.293], [1.906, 2.059, 12.119], [3.268, 7.155, 4.601], [12.153, 10.955, 7.228], [12.107, 5.648, 6.552]], "Sb": [[13.427, 13.502, 13.3], [10.27, 7.191, 0.276], [0.457, 7.654, 11.586], [12.102, 11.449, 3.715], [7.582, 0.384, 13.052]], "Se": [[13.15, 9.269, 8.64], [9.149, 2.276, 9.622], [4.037, 7.199, 13.715], [1.715, 8.152, 6.106], [10.821, 8.043, 11.578], [12.108, 4.637, 10.329], [11.302, 3.39, 6.509], [10.775, 10.091, 5.501], [13.625, 2.544, 3.38], [2.027, 13.382, 12.211], [1.673, 5.449, 10.893], [12.863, 10.825, 12.773], [0.071, 9.606, 3.001], [4.897, 13.163, 1.536], [3.37, 3.279, 13.688], [12.788, 6.184, 4.33], [5.582, 4.776, 10.947], [0.133, 12.098, 5.906], [7.019, 2.599, 0.5], [6.008, 6.258, 0.899], [2.431, 2.744, 9.884], [13.463, 2.475, 12.954], [2.671, 5.438, 3.047], [9.064, 5.065, 12.8], [5.758, 0.836, 11.244], [0.711, 12.925, 1.954], [0.366, 5.706, 7.919]], "Te": [[6.849, 10.135, 13.382], [4.23, 9.088, 2.963], [1.684, 3.93, 6.707], [10.394, 7.412, 7.505], [9.99, 10.282, 1.929], [10.429, 1.151, 1.72], [10.368, 0.365, 4.398], [6.895, 8.483, 11.149], [1.957, 1.288, 2.657], [7.454, 9.44, 5.924], [9.825, 6.768, 3.675], [2.767, 9.258, 11.189], [8.424, 6.061, 8.824], [4.599, 2.224, 5.292], [7.763, 13.23, 4.809], [13.101, 0.924, 8.994], [7.413, 12.481, 8.451], [4.355, 11.372, 13.476], [7.476, 3.378, 3.875], [3.658, 11.267, 4.52], [8.236, 3.344, 6.538], [9.016, 10.566, 9.575], [5.364, 8.497, 7.476], [4.855, 11.503, 8.674], [0.706, 7.233, 0.625], [12.439, 5.387, 0.582], [9.955, 1.404, 11.891], [11.129, 12.676, 8.897], [7.164, 12.083, 2.354], [9.957, 3.891, 2.698], [3.338, 0.411, 8.936], [7.23, 7.862, 3.65], [5.057, 6.042, 6.201], [2.592, 0.491, 6.255], [5.908, 2.265, 7.704], [10.403, 11.356, 13.166], [1.592, 10.609, 9.082]]}}, "structure_relaxed_by_dft": {"cubic_cell_side_angstrom": 13.73, "positions_angstrom": {"Ga": [[7.181, 6.043, 12.468], [1.466, 10.103, 5.147], [10.238, 6.097, 10.646], [0.213, 4.631, 4.412], [11.021, 2.865, 8.774], [5.703, 2.666, 12.309], [3.746, 5.291, 12.24], [2.167, 1.96, 11.961], [2.916, 6.935, 5.15], [12.246, 11.116, 7.024], [11.451, 5.98, 6.639]], "Sb": [[0.422, 13.481, 13.556], [10.447, 7.012, 0.154], [0.52, 7.544, 11.091], [12.271, 11.216, 3.494], [7.615, 0.003, 12.919]], "Se": [[12.822, 9.898, 9.0], [9.029, 2.293, 9.924], [4.123, 6.911, 0.191], [1.402, 8.139, 6.535], [11.027, 8.132, 11.56], [12.206, 4.662, 10.004], [10.682, 3.642, 6.441], [10.987, 9.947, 5.397], [13.108, 2.753, 3.194], [2.645, 13.351, 12.318], [2.144, 5.572, 10.553], [12.877, 11.235, 12.789], [0.558, 9.668, 2.964], [5.376, 13.029, 1.216], [3.617, 3.176, 13.472], [12.499, 6.665, 4.575], [5.813, 4.713, 10.95], [0.423, 12.128, 5.984], [7.302, 2.328, 0.289], [6.148, 5.836, 0.888], [2.479, 2.75, 9.715], [13.662, 2.182, 12.915], [2.274, 5.332, 3.465], [9.368, 4.881, 12.583], [5.914, 0.651, 11.039], [1.221, 13.215, 2.351], [13.37, 5.809, 8.181]], "Te": [[7.021, 9.495, 0.3], [4.117, 8.542, 3.311], [0.752, 3.697, 6.858], [10.034, 7.863, 7.61], [10.35, 9.767, 1.854], [10.397, 0.823, 1.692], [10.404, 0.269, 4.439], [7.168, 8.487, 11.468], [1.807, 1.933, 2.728], [7.094, 9.319, 6.036], [10.079, 6.627, 3.53], [2.433, 9.583, 11.279], [8.32, 6.138, 8.92], [4.57, 3.274, 5.423], [7.794, 13.073, 4.847], [12.727, 0.906, 8.654], [7.07, 11.907, 8.15], [4.558, 10.795, 0.272], [7.705, 3.225, 3.446], [3.955, 10.879, 4.681], [8.009, 4.141, 6.089], [9.281, 11.218, 9.72], [5.425, 8.408, 8.103], [4.404, 11.174, 8.57], [0.66, 7.822, 0.116], [12.87, 5.588, 0.578], [10.169, 0.874, 11.74], [10.607, 13.091, 7.833], [7.416, 11.863, 2.446], [10.27, 3.663, 2.434], [3.521, 0.748, 8.447], [6.724, 7.548, 4.006], [4.52, 5.833, 6.957], [2.456, 1.296, 5.641], [5.939, 2.107, 7.595], [10.448, 11.392, 13.283], [1.279, 11.228, 9.329]]}}, "run_times": ["a learned potential's quench at 0.5 K/ps in LAMMPS, 4 melts to a run, 4 runs (399 to 401 atoms): 6,125 to 7,529 s each on 4 vCPUs (AMD EPYC).", "a learned potential's quench of 6 small cells in LAMMPS (80 atoms): 233 s on 4 vCPUs (Intel Xeon).", "r²SCAN-D3 relaxation, 6 runs (80 to 81 atoms): 225 to 657 s each on 16 vCPUs (AMD EPYC, Intel Xeon).", "r²SCAN-D3 single point, 6 runs (80 to 81 atoms): 9 to 50 s each on 16 vCPUs (AMD EPYC, Intel Xeon).", "HSE06 single point, 6 runs (80 to 81 atoms): 36 to 103 s each on 16 vCPUs (AMD EPYC, Intel Xeon)."]}